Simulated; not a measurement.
{"formula": "YHg2", "space_group": "P6/mmm", "property": "surface energy and work function", "of": {"face": "(0 0 0 1)", "termination": "half a plane of Hg, with Y at 1.74 Å beneath it as cut"}, "method": {"name": "r²SCAN on a slab", "program": "dft", "known_error": "In our r²SCAN tests on four faces of Fe and Ni, work functions were 0.25 to 1.0 eV too low, and Fe's mean surface energy matched measurement; other magnets' are untested."}, "notes": ["The slab was started in the crystal's magnetic order, and no other was tried at the face.", "The surface stress is rough: in our test on one face of a metal, it went from 0.8 to 1.9 N/m with the mesh and the thickness.", "The cut leaves half of one plane on each side, and a face that ends in a whole plane can have very different values.", "The slab is bare and stoichiometric. A learned potential (PET-OMat) chose its cut and starting positions, from which r²SCAN relaxed it, with its middle held. A reconstruction may have been missed, and no other thickness was tried.", "The values leave out spin–orbit coupling."], "caution": "The crystal's structure or ground state is in some doubt; see the notes after the results.", "values": {"surface_energy_J_per_m2": 1.03, "work_function_eV": 3.94, "tensile_surface_stress_averaged_over_directions_N_per_m": 0.6, "outer_atoms_move_out_from_slab_middle_A": {"Hg": -0.32}}, "structure": {"cell": {"a": 4.867, "c": 3.487}, "sites": [["Y", "1a", 0, 0, 0], ["Hg", "2d", "1/3", "2/3", 0.5]], "relaxed_in": "r²SCAN", "starting_structure": "a measured one from the Crystallography Open Database", "slab": {"atoms": 24, "thickness_A": 13.9, "surface_cell": {"a": 4.87, "b": 8.43, "gamma": 90.0}}}, "ground_state": {"method": "r²SCAN", "program": "dft", "energy_above_hull_meV_per_atom": 8, "magnetic_order": "ferromagnetic"}, "notes_on_the_results": {"notes": ["The cut breaks 29.3 Y–Hg (3.31 Å), 14.6 Hg–Hg (2.81 to 3.49 Å) and 4.9 Y–Y (3.49 Å) bonds per nm², for the two new faces together.", "Another cut of this face gives 1.01 J/m², as the mean of its two sides.", "The remaining notes are on the crystal's structure and ground state.", "Learned potentials relaxed some other structures of this formula and put them higher, and DFT didn't calculate them, so one may still be lower.", "DFT often gives a metal weak moments that the real one lacks, so this one's may not be real."]}, "run_times": {"this_property": ["The learned potential PET-OMat, first guess at the structure, which DFT may not use (3 atoms): 8 s on 4 vCPUs (AMD EPYC).", "The learned potential PET-OMat, screening and relaxations of candidate slabs, 3 runs (at most 96 atoms): from 32 s (1 face) to 2.5 min (12 faces) on 16 vCPUs (AMD EPYC), summing to 3.7 min.", "r²SCAN relaxation in a fixed cell, 4 runs (spin-polarised, cell with vacuum): from 35 s (12 atoms, 64 k-points, 4 steps) to 1.7 min (12 atoms, 88 k-points, 10 steps) on 16 vCPUs (AMD EPYC), summing to 4.7 min.", "r²SCAN single point, 5 runs (spin-polarised): from 25 s (6 atoms, 1,596 k-points) to 1.8 min (24 atoms, 84 k-points, cell with vacuum) on 16 vCPUs (AMD EPYC), summing to 4.5 min.", "r²SCAN single point, 3 runs (3 atoms, spin-polarised): from 18 s (2,736 k-points) to 69 s (3,600 k-points) on 4 vCPUs (AMD EPYC), summing to 2.6 min.", "Together these used 3.6 vCPU-hours.", "These runs were for 4 cuts of its faces together."]}}